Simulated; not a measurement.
{"series": "Core levels after a step on Ge(100)-(2×1), with one OH and one H on each dimer, and every OH on the same side of the row: a precursor of Zr binds at O–H and loses NMe₂ as HNMe₂", "what_changes": "the rest of the precursor", "about": "These values are gathered from the members' own records, and the series may have further members that aren't given here. A pair of members is compared in the methods that have both. The methods disagree on it if two put it in opposite orders, each by more than any stated margin, and it's otherwise too close to tell if one is within that margin. Signs are counted likewise. A percentage is null where the mean size is within the margin. Agreement between methods doesn't show that they're right.", "quantities": [{"quantity": "Zr 3d5/2 binding energy from the clean face's vacuum level, in eV", "methods_and_checks": ["Plane-wave PAW DFT in VASP 6.6.1, as the difference of total energies with and without a core hole, corrected on a surface for the hole's periodic images. Each functional takes the same structure, which r²SCAN+rVV10 in our DFT code relaxed, mostly from a learned potential's proposal. Each element's binding energies are tied to one measured line, so the functionals' agreement on their size shows little, and it's their changes between members that test them. The runs have a frozen core, and on our test molecules r²SCAN's 2p shifts of Al, Si, P and S were on average 6 to 7% larger than all-electron PySCF's, by up to 0.6 eV, and some metals' were off by as large a share or more. A small shift whose initial- and final-state parts nearly cancel can be off by a larger one. A member with unlike atoms of an element gives the sort that its note names. Unless the quantity names an element, that atom can be of another element from one member to the next, as the one that binds comes first. Outside metals each face has its own zero, its vacuum level, so a change of binding energy between faces includes that of their potentials, and spectra wouldn't show it as it stands. Members can differ in their site and coverage, and their own records have the known errors."], "members": [{"member": "Zr(NMe₂)₄", "note": "3d5/2 of Zr in C6H18N3Zr, bonded to 3 N, and to O of the surface; its sort is unchecked against measurements", "r²SCAN": 185.08, "HSE06": 185.08, "PBEsol": 184.77}, {"member": "ZrCp(NMe₂)₃", "note": "3d5/2 of Zr in C9H17N2Zr, bonded to 2 N and 5 C, and to O of the surface; its sort is unchecked against measurements", "r²SCAN": 185.19, "HSE06": 185.13, "PBEsol": 184.9}], "agreement": {"margin": 0.1, "all methods": {"on_each_member's_sign": {"agree": 2, "disagree": 0}, "on_each_pair's_order": {"agree": 0, "disagree": 0, "too_close_to_tell": 1}}, "HSE06 against r²SCAN": {"on_each_member's_sign": {"agree": 2, "disagree": 0}, "on_each_pair's_order": {"agree": 0, "disagree": 0, "too_close_to_tell": 1}, "mean_difference": -0.03, "mean_absolute_difference_as_percent_of_the_mean_size": 0.0, "mean_absolute_difference_in_changes_between_members_as_percent_of_their_mean_size": 54.5}, "PBEsol against r²SCAN": {"on_each_member's_sign": {"agree": 2, "disagree": 0}, "on_each_pair's_order": {"agree": 1, "disagree": 0}, "mean_difference": -0.3, "mean_absolute_difference_as_percent_of_the_mean_size": 0.2, "mean_absolute_difference_in_changes_between_members_as_percent_of_their_mean_size": 18.2}}}, {"quantity": "N 1s binding energy from the clean face's vacuum level, in eV", "methods_and_checks": ["Plane-wave PAW DFT in VASP 6.6.1, as the difference of total energies with and without a core hole, corrected on a surface for the hole's periodic images. Each functional takes the same structure, which r²SCAN+rVV10 in our DFT code relaxed, mostly from a learned potential's proposal. Each element's binding energies are tied to one measured line, so the functionals' agreement on their size shows little, and it's their changes between members that test them. The runs have a frozen core, and on our test molecules r²SCAN's 2p shifts of Al, Si, P and S were on average 6 to 7% larger than all-electron PySCF's, by up to 0.6 eV, and some metals' were off by as large a share or more. A small shift whose initial- and final-state parts nearly cancel can be off by a larger one. A member with unlike atoms of an element gives the sort that its note names. Unless the quantity names an element, that atom can be of another element from one member to the next, as the one that binds comes first. Outside metals each face has its own zero, its vacuum level, so a change of binding energy between faces includes that of their potentials, and spectra wouldn't show it as it stands. Members can differ in their site and coverage, and their own records have the known errors."], "members": [{"member": "Zr(NMe₂)₄", "note": "1s of N in C6H18N3Zr, bonded to 2 C and Zr; its sort is unchecked against measurements", "r²SCAN": 402.56, "HSE06": 402.61, "PBEsol": 402.71}, {"member": "ZrCp(NMe₂)₃", "note": "1s of N in C9H17N2Zr, bonded to 2 C and Zr; its sort is unchecked against measurements", "r²SCAN": 402.33, "HSE06": 402.37, "PBEsol": 402.51}], "agreement": {"margin": 0.1, "all methods": {"on_each_member's_sign": {"agree": 2, "disagree": 0}, "on_each_pair's_order": {"agree": 1, "disagree": 0}}, "HSE06 against r²SCAN": {"on_each_member's_sign": {"agree": 2, "disagree": 0}, "on_each_pair's_order": {"agree": 1, "disagree": 0}, "mean_difference": 0.045, "mean_absolute_difference_as_percent_of_the_mean_size": 0.0, "mean_absolute_difference_in_changes_between_members_as_percent_of_their_mean_size": 4.3}, "PBEsol against r²SCAN": {"on_each_member's_sign": {"agree": 2, "disagree": 0}, "on_each_pair's_order": {"agree": 1, "disagree": 0}, "mean_difference": 0.165, "mean_absolute_difference_as_percent_of_the_mean_size": 0.0, "mean_absolute_difference_in_changes_between_members_as_percent_of_their_mean_size": 13.0}}}, {"quantity": "C 1s binding energy from the clean face's vacuum level, in eV", "methods_and_checks": ["Plane-wave PAW DFT in VASP 6.6.1, as the difference of total energies with and without a core hole, corrected on a surface for the hole's periodic images. Each functional takes the same structure, which r²SCAN+rVV10 in our DFT code relaxed, mostly from a learned potential's proposal. Each element's binding energies are tied to one measured line, so the functionals' agreement on their size shows little, and it's their changes between members that test them. The runs have a frozen core, and on our test molecules r²SCAN's 2p shifts of Al, Si, P and S were on average 6 to 7% larger than all-electron PySCF's, by up to 0.6 eV, and some metals' were off by as large a share or more. A small shift whose initial- and final-state parts nearly cancel can be off by a larger one. A member with unlike atoms of an element gives the sort that its note names. Unless the quantity names an element, that atom can be of another element from one member to the next, as the one that binds comes first. Outside metals each face has its own zero, its vacuum level, so a change of binding energy between faces includes that of their potentials, and spectra wouldn't show it as it stands. Members can differ in their site and coverage, and their own records have the known errors."], "members": [{"member": "Zr(NMe₂)₄", "note": "1s of C in C6H18N3Zr, bonded to 3 H and N; its sort is unchecked against measurements", "r²SCAN": 290.36, "HSE06": 290.38, "PBEsol": 290.32}, {"member": "ZrCp(NMe₂)₃", "note": "1s of C in C9H17N2Zr, bonded to 3 H and N; its sort is unchecked against measurements", "r²SCAN": 289.89, "HSE06": 289.92, "PBEsol": 289.82}], "agreement": {"margin": 0.1, "all methods": {"on_each_member's_sign": {"agree": 2, "disagree": 0}, "on_each_pair's_order": {"agree": 1, "disagree": 0}}, "HSE06 against r²SCAN": {"on_each_member's_sign": {"agree": 2, "disagree": 0}, "on_each_pair's_order": {"agree": 1, "disagree": 0}, "mean_difference": 0.025, "mean_absolute_difference_as_percent_of_the_mean_size": 0.0, "mean_absolute_difference_in_changes_between_members_as_percent_of_their_mean_size": 2.1}, "PBEsol against r²SCAN": {"on_each_member's_sign": {"agree": 2, "disagree": 0}, "on_each_pair's_order": {"agree": 1, "disagree": 0}, "mean_difference": -0.055, "mean_absolute_difference_as_percent_of_the_mean_size": 0.0, "mean_absolute_difference_in_changes_between_members_as_percent_of_their_mean_size": 6.4}}}]}